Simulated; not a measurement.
{"formula": "NaSr2InCl6", "space_group": "R3", "property": "electric field gradients and quadrupole couplings", "method": {"name": "r²SCAN+rVV10", "program": "dft", "known_error": "In our tests on 74 crystals, 83 quadrupole couplings of various elements lay typically 10% from the measured ones, and within 25% four times in five, though small ones can be far off."}, "notes": ["The gradients are for atoms at rest. Vzz is the tensor's principal value of largest size. A coupling is the size of eQVzz/h, for the isotope's tabulated quadrupole moment Q (Stone, IAEA, INDC(NDS)-0833, 2021). A site's number counts its element's sites in the structure's order.", "Spin–orbit coupling is left out, which can move the gradients at and beside In. In our tests it moved some heavy elements' by next to nothing, and Bi's in Bi₂Se₃ by over half.", "The remaining notes are on the crystal's structure and ground state.", "The gap of a halide in r²SCAN+rVV10 is typically 25 to 35% too narrow, by our tests."], "caution": "Some of these results are doubtful; see the notes after them.", "values": {"sites": {"Na": {"Vzz_1e21_V_per_m2": 0.132, "asymmetry": 0.0, "isotope": "23Na", "quadrupole_coupling_size_MHz": 0.333, "highest_NQR_line_MHz": 0.166}, "Sr1": {"Vzz_1e21_V_per_m2": 1.07, "asymmetry": 0.0, "isotope": "87Sr", "quadrupole_coupling_size_MHz": 7.88, "highest_NQR_line_MHz": 1.31}, "Sr2": {"Vzz_1e21_V_per_m2": 1.37, "asymmetry": 0.0, "isotope": "87Sr", "quadrupole_coupling_size_MHz": 10.1, "highest_NQR_line_MHz": 1.69}, "In": {"Vzz_1e21_V_per_m2": 2.69, "asymmetry": 0.0, "isotope": "115In", "quadrupole_coupling_size_MHz": 50.2, "highest_NQR_line_MHz": 8.37}, "Cl1": {"Vzz_1e21_V_per_m2": -1.89, "asymmetry": 0.35, "Vzz_axis": "at 79° to its shortest bond (to Na)", "isotope": "35Cl", "quadrupole_coupling_size_MHz": 3.73, "highest_NQR_line_MHz": 1.9}, "Cl2": {"Vzz_1e21_V_per_m2": -2.06, "asymmetry": 0.81, "Vzz_axis": "at 75° to its shortest bond (to Sr)", "isotope": "35Cl", "quadrupole_coupling_size_MHz": 4.07, "highest_NQR_line_MHz": 2.24}}}, "structure": {"cell": {"a": 7.439, "c": 19.196}, "sites": [["Na", "3a", 0, 0, 0], ["Sr", "3a", 0, 0, 0.2051], ["Sr", "3a", 0, 0, 0.6949], ["In", "3a", 0, 0, 0.4821], ["Cl", "9b", 0.0197, 0.3568, 0.2703], ["Cl", "9b", 0.0735, 0.7102, 0.7683]], "relaxed_in": "r²SCAN+rVV10", "starting_structure": "a calculated one from the Alexandria database"}, "ground_state": {"method": "r²SCAN+rVV10", "program": "dft", "energy_above_hull_meV_per_atom": 82, "magnetic_order": "none"}, "notes_on_the_results": {"notes": ["By Löwdin's projections, Cl1's p orbital along the axis of Vzz holds 1.87 electrons, and the two across it 1.84 each on average; Cl2's p orbital along the axis of Vzz holds 1.88 electrons, and the two across it 1.82 each on average. These counts move charge from anions to cations, so they compare only between sites with like neighbours, and to about 0.03 electron. In our tests an imbalance of under 0.2 electron followed the gradient poorly.", "Where the asymmetry is near 1, Vzz's sign and axis say little."]}, "run_times": {"this_property": ["r²SCAN+rVV10 single point with electric field gradients (10 atoms, 5×5×5 k-mesh): 26 s on 4 vCPUs (Intel Xeon).", "r²SCAN+rVV10 single point (10 atoms, 5×5×5 k-mesh): 30 s on 4 vCPUs (Intel Xeon).", "Together these used 3.7 vCPU-minutes."]}}